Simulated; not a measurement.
{"formula": "Ac2SeS2", "space_group": "P-3m1", "property": "relaxed structure and formation energy", "method": {"name": "r²SCAN+rVV10", "program": "dft", "known_error": "On compounds with a large volume per atom in our tests, it missed measured formation enthalpies by 0.06 eV per atom and volumes by 1.7% on average."}, "notes": ["A learned potential took the relaxation's first steps, and DFT finished it. No distortion of lower symmetry was looked for, except any that an order of spins or orbitals brings, so the crystal may be unstable against one.", "The values with spin–orbit coupling rest on a further run, with no atom moved. All the others leave it out.", "The hull is built from a list of measured and predicted phases of these elements, in the same method. Most of those were relaxed by a learned potential and then loosely by DFT, which in a few left the potential's cell as it was.", "The formation energy is relative to fcc Ac, trigonal Se and orthorhombic S₈.", "Actinium has no stable isotope, so this crystal is radioactive.", "The gap in r²SCAN+rVV10 is typically 20 to 30% too narrow, by our tests."], "structure": {"cell": {"a": 4.839, "c": 7.533}, "sites": [["Ac", "2d", "1/3", "2/3", 0.2482], ["Se", "1a", 0, 0, 0], ["S", "2d", "1/3", "2/3", 0.6445]], "relaxed_in": "r²SCAN+rVV10", "before_relaxation": {"source": "a calculated one from the Alexandria database", "space_group": "P-3m1", "cell": {"a": 4.849, "c": 7.618}, "sites": [["Ac", "2d", "1/3", "2/3", 0.2502], ["Se", "1a", 0, 0, 0], ["S", "2d", "1/3", "2/3", 0.6434]]}}, "values": {"formation_energy_eV_per_atom": -2.487, "energy_above_hull_meV_per_atom": 23, "cohesive_energy_eV_per_atom": 5.79, "band_gap_eV": 2.79, "gap_is_direct": false, "least_direct_gap_eV": 3.19, "density_g_per_cm3": 6.49, "volume_Å3_per_atom": 30.56, "magnetic_order": "none", "formation_energy_with_spin_orbit_eV_per_atom": -2.48, "band_gap_with_spin_orbit_eV": 2.77, "least_direct_gap_with_spin_orbit_eV": 3.04, "dimensions_of_bonding": 3, "is_polar": false, "nearest_neighbours_Å": {"Ac–S": 2.91, "Ac–Se": 3.36}, "neighbours": {"Ac": "4 S (3 at 2.91 and 1 at 2.98 Å) and 3 Se at 3.36 Å", "Se": "6 Ac at 3.36 Å", "S": "4 Ac (3 at 2.91 and 1 at 2.98 Å)"}, "lowest_mixture_of_other_formulas": [{"formula": "Ac2S3", "space_group": "Pnma", "share_of_atoms": 0.667, "formation_energy_eV_per_atom": -2.557, "structure_is_by_analogy": true}, {"formula": "Ac2Se3", "space_group": "Pnma", "share_of_atoms": 0.333, "formation_energy_eV_per_atom": -2.384, "structure_is_by_analogy": true}], "energy_above_that_mixture_meV_per_atom": 13}, "notes_on_the_results": {"notes": ["Through its 3 Se and 4 S, Ac shares edges with 12 Ac, and corners with 3 Ac.", "The crystal lies 23 meV per atom above another structure of this formula, one from our own calculations in space group Pnma. That structure has a formation energy of −2.509 eV per atom and 28.6 Å³ per atom, and is listed with 20 atoms in its primitive cell. On its own mesh of k-points, that structure's gap is 1.4 eV in r²SCAN+rVV10.", "The relaxed crystal is itself among the listed phases, one from Alexandria.", "No moments survive from a start with parallel spins.", "The band gap is indirect, from Γ to M. The least direct gap lies at Γ."]}, "run_times": {"relaxation_and_ground_state": ["The learned potential PET-MAD, first guess at the structure, which DFT may not use (5 atoms): 10 s on 4 vCPUs (Intel Xeon).", "r²SCAN+rVV10 single point, 3 runs (5 atoms): from 10 s (48 k-points) to 13 s (288 k-points) on 4 vCPUs, summing to 35 s.", "r²SCAN+rVV10 relaxation (5 atoms, 75 k-points, 7 steps): 27 s on 4 vCPUs (Intel Xeon 6975P-C).", "r²SCAN+rVV10 single point with band energies, 2 runs (5 atoms, 75 k-points): 8 s (bands at 33 k-points) and 15 s (bands at 68 k-points) on 4 vCPUs (AMD EPYC).", "r²SCAN+rVV10+SOC single point with band energies (5 atoms, 48 k-points, bands at 10 k-points): 37 s on 4 vCPUs (AMD EPYC).", "Together these used 8.8 vCPU-minutes."]}}